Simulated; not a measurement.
{"formula": "MoSi2O6", "space_group": "C2/c", "property": "refractive index and optical absorption", "method": {"name": "r²SCAN+U by independent particles, moved to HSE06's gap, without excitons, local fields, phonons or spin–orbit coupling", "program": "dft", "known_error": "We have no test on magnets, and in our tests on 54 other crystals with direct gaps over 1.2 eV, it missed the refractive index measured below the gap by 3% on average."}, "notes": ["Those differ slightly, which adds to the error of any difference between the runs, and can by itself fail a check.", "In a magnet one shift for all transitions is crude, and those within an ion's own shell, which colour many such crystals, are missing.", "The onsets share the error of HSE06's gap. In our one test on a magnet of a 4d or 5d metal HSE06's gap was about 2 eV wider than the measured one, and in 44 magnetic insulators of 3d metals it missed by 0.7 eV on average.", "Coordinates of k are in the reciprocal axes of the conventional cell.", "The remaining notes are on the crystal's structure and ground state.", "The gap in r²SCAN+U may be too narrow, but a U on Mo or W can also open a gap in a crystal that is really a metal.", "r²SCAN+U can choose the wrong magnetic order, or give one to a crystal that really has none."], "caution": "Some of these results are doubtful; see the notes after them.", "values": {"refractive_index_at_long_wavelengths": 1.85, "electronic_permittivity": 3.43, "refractive_index_at_589_nm": 1.97, "refractive_index_at_589_nm_by_polarisation": {"along b": 1.92, "at 24° from a": 1.96, "at 44° from c": 2.03}, "birefringence_at_long_wavelengths": 0.048, "birefringence_at_589_nm": 0.106, "abbe_number": null, "onset_of_direct_absorption_at_1_per_μm_eV": 1.99, "onset_above_band_gap_eV": 0.16, "onset_of_direct_absorption_at_10_per_μm_eV": 4.46, "direct_absorption_at_589_nm_per_μm": 2.1, "efficiency_of_an_ideal_solar_cell_0.5_μm_thick_by_direct_absorption_percent": 16.0}, "structure": {"cell": {"a": 9.721, "b": 9.066, "c": 5.367, "beta": 110.74}, "sites": [["Mo", "4e", 0, 0.107, 0.25], ["Si", "8f", 0.1939, 0.4188, 0.2473], ["O", "8f", 0.1233, 0.0643, 0.6337], ["O", "8f", 0.1399, 0.2508, 0.2092], ["O", "8f", 0.1386, 0.498, 0.4642]], "relaxed_in": "r²SCAN+U (U = 2.7 eV on Mo)", "starting_structure": "a calculated one from the Alexandria database"}, "ground_state": {"method": "r²SCAN+U", "program": "dft", "energy_above_hull_meV_per_atom": 85, "magnetic_order": "ferromagnetic", "kind_of_order_is_decided_in_this_method": false}, "notes_on_the_results": {"notes": ["Every transition is moved up by 0.38 eV, which makes the least direct gap 1.84 eV, as in HSE06. That is also its band gap, to within 0.02 eV.", "The transition across r²SCAN+U's least direct gap, at a point near k = (0, 0.42, 0), is forbidden or nearly so: its Kane energy 2|p|²/m is under 0.01 eV. No transition at that point up to 3.0 eV higher has a mean Kane energy of 1 eV.", "Some polarisation reaches 1 per μm at 1.97 eV, and at 2.08 eV all of them do, a spread of 0.11 eV. The first polarisation lies at 23° from c and the last along b, 90° apart.", "Up to 9 eV, the mean ε₂, smoothed, has peaks of 0.94 at 2.4 eV, 0.87 at 4.6 eV and 1.7 at 6.1 eV.", "Light of 589 nm lies above the direct gap, so the index there is the real part of a complex one, which we haven't tested and which can change fast with the wavelength. The mean index doesn't rise from 656 nm to 486, where it is 1.96 and 1.69, so it has no Abbe number.", "Sunlight (AM1.5G) offers 18.9 mA/cm² above the band gap of 1.83 eV, of which a film 500 nm thick on a mirror, with no reflection at its front, absorbs 11.5. With only the radiative loss of a perfect absorber with that gap, a film's efficiency would be 16.0%.", "HSE06 can hold up moments and open a false gap in a compound of a 4d or 5d metal that is really a metal, as many ruthenates and molybdates are.", "The remaining notes are on the crystal's structure and ground state.", "Started from a learned potential's guess instead, DFT relaxes the crystal into another form, with space group C2/c and 11.98 Å³ per atom, which is 5 meV per atom lower.", "Another structure of this formula, one from the Materials Project in space group C2/c too but with its atoms arranged differently, lies 5 meV per atom below the crystal.", "A U works against bonds between atoms of Mo or W, and favours moments in their place: in our tests with r²SCAN, it removed the pairs of MoO₂'s measured structure, and took the real La₂Mo₂O₇ from 9 to 67 meV per atom above the hull. Here such atoms have moments and lie near enough to bond, so those moments, the structure and any gap may be false, and the crystal may seem more stable than it is."]}, "run_times": {"this_property": ["HSE06 single point with band energies (18 atoms, 36 k-points, bands at 7 k-points, spin-polarised): 48 s on 16 vCPUs (AMD EPYC).", "PBEsol+U single point, 2 runs (18 atoms, 12 k-points, spin-polarised): 5 to 8 s each on 4 vCPUs (AMD EPYC).", "PBEsol+U search for the lowest filling of the orbitals (18 atoms, 12 k-points, spin-polarised, light settings): 31 s on 4 vCPUs (AMD EPYC).", "HSE06 single point with band energies (18 atoms, 36 k-points, bands at 7 k-points, spin-polarised): 2.7 min on 16 vCPUs (AMD EPYC).", "r²SCAN+U single point with independent-particle optics, 2 runs (18 atoms, 192 k-points, spin-polarised): 25 s (1 k-point for the optics, 33 empty bands) and 8.2 min (60 empty bands) on 16 vCPUs (AMD EPYC).", "Together these used 3.3 vCPU-hours."]}}